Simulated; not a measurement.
{"property": "formation energy and charge levels of a defect in a 2D semiconductor or insulator", "host": "monolayer SnS₂ (1T)", "formula": "SnS2", "defect": "an adatom of Zn", "symbol": "Zn_ad", "series": ["Adatoms on monolayer SnS₂, with what is put in changing", "Monolayers with Zn as an adatom, with the host changing"], "method": "Plane-wave PAW DFT in our DFT code, on a free-standing monolayer that repeats only in its plane, with no symmetry and no vibrations. r²SCAN+rVV10 made 81 rough relaxations in a cell of 36 sites at one k-point, from different sites, remade bonds, random moves and net spins, and from the lowest neutral shapes among 120 relaxations in a learned potential. The search had no starts from the learned potential PET-MAD. In 3,051 other cases its starts gave a neutral form over 0.1 eV (4% of a typical gap) below the other first starts' in 1.0%, and such a form of another defect in 2.4%. That test covered only neutral states. r²SCAN+rVV10 relaxed the lowest few at each charge in the main cell of 108 sites at Γ, and HSE06, which has no dispersion here, relaxed the lowest few of those, and each charge's shape at the next. r²SCAN+rVV10 also tried HSE06's lowest. rev-vdW-DF2 relaxed only r²SCAN+rVV10's lowest, or failing that HSE06's. Each of these three functionals has its own lattice, which is held. Forces were brought under 0.025 eV/Å. The charges from −2 to +2 were tried. The screened hybrid is a single point on HSE06's structure. It is r²SCAN with a share of exact exchange that follows the sheet's calculated screening, from 13% at short range to 100% at long range. Spin–orbit coupling is only in the values that name it, which are single points with any moment along the normal. Each listed charge's lowest state in the main cell was tested by our DFT code's search for lower electronic states. A charged cell is corrected to a lone defect by our own form of the dielectric-slab correction (after Komsa and others, Phys. Rev. X 4, 031044), with r²SCAN+rVV10's static polarisabilities and the far atoms' potentials.", "lab_check_and_known_error": "This kind missed its lab check for levels, sites and ionisation energies, and passed it for the type of doping. The levels were measured by tunnelling in Mo and W dichalcogenides on substrates, while these sheets are free, and are themselves uncertain by 0.1 to 0.35 eV. With spin–orbit shifts added, HSE06's one-electron levels missed 21 measured depths by 0.30 eV on average (14% of the gap, against a mark of 10%), mostly by being shallower, and ordered 87% of clearly different pairs rightly. Its charge transition levels missed 12 by 0.29 eV (15%), the screened hybrid's by 0.27 (14%), and both ordered only 55% rightly. HSE06 had the measured type of doping in 24 of 26 cases, and the site, shape or spin in 10 of 14, some of them measured on thicker crystals, and two hosts' ionisation energies missed by 3% on average. Before doubtful measurements were set aside those were 25 of 29, 10 of 15 and, for three hosts, 6%. No formation energy was checked against a measurement. In r²SCAN+rVV10, and mostly in Mo and W dichalcogenides, a cell about twice as large moved formation energies and levels by 0.02 eV on average (under 1% of the mean energy or gap), though a shallow carrier's can move by 0.2. In that functional VASP repeated 49 formation energies to 0.02 eV on average (0.7% of their mean size), and 99 levels to under 0.01 eV (0.3% of the gap). In 59 cases from across this kind, a search with three times the starts found an HSE06 state that was over 0.1 eV lower (4% of a typical gap) at 10 of 195 charges, by up to 0.85 eV, though at none in a Mo or W dichalcogenide.", "definitions": "A defect counts as named while its guests stay near their sites and no other atom leaves its own by most of a bond. Other defects of the same atoms, such as swaps, weren't searched in full. Charge transition levels are thermodynamic, between the lowest shapes and spins found at each charge, and include the weakly screened energy of charging a sheet in vacuum. Of the band gaps, only the screened hybrid's and G₀W₀'s have that energy too, so a level just beyond another method's edge (a negative depth) can be inside a free sheet's gap. The screened hybrid's depths can be a few tenths of an eV too large, as its gap is mostly wider than G₀W₀'s and lacks spin–orbit coupling. A substrate or a dielectric would narrow the gap, and make donors and acceptors shallower. A carrier spreads over the cell if its mean weight on the outer half of the atoms is over 60% of that on all. A charge that is only such a carrier isn't counted, and a method that doesn't hold a charge has no value for its levels. A defect that is positive at mid-gap acts as a donor, and one that is negative as an acceptor, while a neutral one may still be a deep trap. There two charges are given where a level lies within 0.1 eV, and a neutral defect's spread carrier counts as given up. The screening length is 2π times the in-plane polarisability. One-electron levels are Kohn–Sham eigenvalues above that method's valence band, aligned by the far atoms with no charge correction. They're among the ten bands on either side of the last filled one, less those that spread over the cell. Without spin or spin–orbit coupling each holds two electrons. HSE06's solid reservoirs have r²SCAN+rVV10's cells, which are scaled to its own minimum unless they hold layers, chains or molecules. In a limit that is rich in one of the host's elements, the monolayer sets the other's, and no further compound is considered. A method in which the monolayer is unstable against its elements has no such limits. Heights count from the bent sheet, and nearest atoms are in Å from the defect's middle, with z along the normal. Moments are Hirshfeld's. A small v is a vacancy.", "notes": ["At the charge -1, HSE06 didn't hold a further electron at the defect.", "At the charge -2, r²SCAN+rVV10 didn't hold a further electron at the defect."], "host_values": {"lattice_constants_Å": {"HSE06": [3.66], "r²SCAN+rVV10": [3.655], "rev-vdW-DF2": [3.683]}, "bonds_in_HSE06_Å": {"Sn–S": [2.56]}, "band_gap_eV": {"HSE06": 2.52, "screened hybrid": 3.58, "r²SCAN+rVV10": 1.95, "rev-vdW-DF2": 1.48, "r²SCAN+rVV10 with spin–orbit coupling": 1.96, "G₀W₀ from r²SCAN, on HSE06's structure": 3.38}, "valence_band_from_the_vacuum_eV": {"HSE06": -7.44, "screened hybrid": -8.03, "r²SCAN+rVV10": -7.11, "rev-vdW-DF2": -6.95, "r²SCAN+rVV10 with spin–orbit coupling": -7.11}, "static_screening_length_in_r²SCAN+rVV10_Å": 46.2, "carriers_trapped_by_the_perfect_sheet": {"about": "In the same cells and methods, the sheet with no defect was searched for a pair of holes or of electrons that traps itself, from joined atoms and broken bonds, and in HSE06 for a single carrier, from a few distortions. A positive depth means that they are lower trapped than in the band, and a negative one that the state is metastable. No barrier to trapping was calculated, and none of this was checked against a measurement.", "states": [{"carriers": "two holes", "structure_in_HSE06": "Of the host's atoms, these have drawn together: S–S from 3.66 to 2.11 Å. Of the host's atoms, these have drawn apart: S–Sn from 2.56 to 3.73 Å and S–Sn from 2.56 to 3.74 Å. The sheet bends by 0.2 Å across the cell.", "transition": "(+2/0)", "above_the_valence_band_eV": {"HSE06": 0.08, "screened hybrid": 0.51, "r²SCAN+rVV10": -0.37}}]}, "formation_energy_eV_per_formula_unit": {"HSE06": -1.36, "r²SCAN+rVV10": -1.38, "rev-vdW-DF2": -1.11}}, "formation_energy_when_neutral_eV": {"caution": "Some of these results are doubtful; see the notes after them.", "from hcp Zn": {"HSE06": 0.4, "r²SCAN+rVV10": 0.46, "rev-vdW-DF2": 0.13}, "notes_on_the_results": {"caution": ["At the charge 0 the adatom has sunk in and pushed the atom under it towards the other face, nearly as a split interstitial, so this isn't a plain adatom's value."]}}, "energy_released_as_the_free_neutral_atom_joins_the_sheet_eV": {"HSE06": 0.78, "r²SCAN+rVV10": 1.23, "rev-vdW-DF2": 0.98}, "charge_with_the_Fermi_level_at_mid_gap": {"HSE06": "+1 or 0", "screened hybrid": "+1 or 0", "r²SCAN+rVV10": "+1 or 0", "rev-vdW-DF2": "0"}, "charges_stable_within_the_gap": {"HSE06": [2, 1, 0], "screened hybrid": [2, 1, 0]}, "charge_transition_levels": [{"transition": "(+2/+1)", "caution": "Some of these results are doubtful; see the notes after them.", "from_the_vacuum_eV": {"HSE06": -6.58, "screened hybrid": -6.74, "r²SCAN+rVV10": -6.75, "rev-vdW-DF2": -6.82, "r²SCAN+rVV10 with spin–orbit coupling": -6.76}, "above_the_valence_band_eV": {"HSE06": 0.86, "screened hybrid": 1.29, "r²SCAN+rVV10": 0.36, "rev-vdW-DF2": 0.12, "r²SCAN+rVV10 with spin–orbit coupling": 0.35}, "below_the_conduction_band_eV": {"HSE06": 1.66, "screened hybrid": 2.3, "r²SCAN+rVV10": 1.59, "rev-vdW-DF2": 1.36, "r²SCAN+rVV10 with spin–orbit coupling": 1.6}, "notes_on_the_results": {"caution": ["At the charge +1 the adatom has sunk in and pushed the atom under it towards the other face, nearly as a split interstitial, so this level may join two forms."]}}, {"transition": "(+1/0)", "caution": "Some of these results are doubtful; see the notes after them.", "from_the_vacuum_eV": {"HSE06": -6.12, "screened hybrid": -6.15, "r²SCAN+rVV10": -6.16, "rev-vdW-DF2": -6.37, "r²SCAN+rVV10 with spin–orbit coupling": -6.16}, "above_the_valence_band_eV": {"HSE06": 1.32, "screened hybrid": 1.88, "r²SCAN+rVV10": 0.95, "rev-vdW-DF2": 0.58, "r²SCAN+rVV10 with spin–orbit coupling": 0.95}, "below_the_conduction_band_eV": {"HSE06": 1.2, "screened hybrid": 1.71, "r²SCAN+rVV10": 1.0, "rev-vdW-DF2": 0.91, "r²SCAN+rVV10 with spin–orbit coupling": 1.0}, "notes_on_the_results": {"caution": ["At the charges +1 and 0 the adatom has sunk in and pushed the atom under it towards the other face, nearly as a split interstitial, so this isn't a plain adatom's value."]}}], "agreement_of_the_methods": "HSE06, r²SCAN+rVV10 and rev-vdW-DF2 agree on the sign of the formation energy from the elements, and span 0.33 eV, or 72% of the largest. HSE06, screened hybrid, r²SCAN+rVV10 and rev-vdW-DF2 agree on its charge at mid-gap, though a level lies close to there. From the vacuum, the 4 functionals' (+2/+1) levels span 0.24 eV, or 10% of HSE06's gap. From the vacuum, the 4 functionals' (+1/0) levels span 0.25 eV, or 10% of HSE06's gap.", "states": [{"charge": 2, "method": "HSE06", "net_spin_μB": 0, "structure": "One Zn lies 1.08 Å beyond the sheet's outer plane of atoms, in line with a site of S on the sheet's far side along the normal, with 3 S at 2.29 Å.", "Bader_charges_e": ["Zn +1.02"], "one_electron_levels_in_the_gap_eV": {"HSE06": ["2.28: empty, 62% on S, 33% on Sn, 5% on Zn"], "r²SCAN+rVV10 with spin–orbit coupling": ["1.68 (×2): empty"]}, "charge_correction_eV": 2.55, "nearest_atoms": ["Zn 0.00 0.00 2.63", "S 0.00 -2.08 1.68", "S -1.80 1.04 1.68", "S 1.80 1.04 1.68", "Sn 1.86 -1.08 0.13", "Sn 0.00 2.14 0.12", "Sn -1.86 -1.08 0.13", "S 0.00 -0.01 -1.26"], "next_states_found": [{"higher_by_eV": {"HSE06": 0.05}, "net_spin_μB": 0, "structure": "One Sn lies 1.07 Å along the normal and 0.31 Å sideways from a site of Sn, with 4 S at 2.38 (×2), 2.40 and 2.53 Å and 1 Zn at 3.12 Å. From it, that site's other neighbours are 2 S at 3.84 Å. One Zn lies 1.92 Å along the normal and 0.37 Å sideways from a site of Sn, with 3 S at 2.23 (×2) and 2.36 Å and 1 Sn at 3.12 Å. The sheet bends by 0.3 Å across the cell."}]}, {"charge": 1, "method": "HSE06", "net_spin_μB": 1, "structure": "One Zn lies 0.32 Å beyond the sheet's outer plane of atoms, in line with a site of Sn along the normal, with 3 S at 2.28 Å and 1 Sn at 2.72 Å. Of the host's atoms, these have drawn apart: S–Sn from 2.56 to 3.45 Å (×2) and S–Sn from 2.56 to 3.46 Å.", "largest_moments_μB": ["Sn 0.29", "S 0.10", "S 0.10", "S 0.10", "Zn 0.09", "S 0.05", "S 0.05"], "Bader_charges_e": ["Zn +0.87"], "one_electron_levels_in_the_gap_eV": {"HSE06": ["0.98: up, filled, 61% on S, 31% on Sn, 8% on Zn", "2.00: down, empty, 58% on S, 34% on Sn, 8% on Zn"], "r²SCAN+rVV10 with spin–orbit coupling": ["0.82: filled", "1.41: empty"]}, "charge_correction_eV": 0.65, "nearest_atoms": ["Zn 0.00 0.00 1.65", "S 1.97 -1.14 1.53", "S 0.00 2.28 1.53", "S -1.97 -1.14 1.53", "Sn 0.00 0.00 -1.07"], "next_states_found": [{"higher_by_eV": {"HSE06": 0.32}, "net_spin_μB": 1, "structure": "One Zn lies 1.08 Å beyond the sheet's outer plane of atoms, in line with a site of S on the sheet's far side along the normal, with 3 S at 2.32 Å."}]}, {"charge": 0, "method": "HSE06", "net_spin_μB": 0, "structure": "One Zn lies 0.23 Å beyond the sheet's outer plane of atoms, in line with a site of Sn along the normal, with 3 S at 2.32 Å and 1 Sn at 2.56 Å. Of the host's atoms, these have drawn apart: S–Sn from 2.56 to 3.46 Å (×3).", "Bader_charges_e": ["Zn +0.84"], "one_electron_levels_in_the_gap_eV": {"HSE06": ["1.28: filled, 61% on S, 30% on Sn, 9% on Zn"], "r²SCAN+rVV10 with spin–orbit coupling": ["1.13 (×2): filled"]}, "nearest_atoms": ["Zn 0.00 0.00 1.57", "S 2.01 -1.16 1.57", "S -2.01 -1.16 1.57", "S 0.00 2.32 1.57", "Sn 0.00 0.00 -0.99"]}], "lowest_neutral_shapes_of_the_search": [{"method": "r²SCAN+rVV10, roughly, in the small cell", "above_the_lowest_eV": 0.0, "net_spin_μB": 0, "structure": "One Zn lies 0.17 Å beyond the sheet's outer plane of atoms, in line with a site of Sn along the normal, with 3 S at 2.31 Å and 1 Sn at 2.53 Å. Of the host's atoms, these have drawn apart: S–Sn from 2.57 to 3.48 Å (×2) and S–Sn from 2.57 to 3.49 Å."}, {"method": "r²SCAN+rVV10, roughly, in the small cell", "above_the_lowest_eV": 0.84, "net_spin_μB": 0, "structure": "One Zn lies 1.30 Å beyond the sheet's outer plane of atoms, in line with a site of S on the sheet's far side along the normal, with 3 S at 2.44 and 2.48 (×2) Å."}, {"method": "r²SCAN+rVV10, roughly, in the small cell", "above_the_lowest_eV": 0.93, "net_spin_μB": 0, "structure": "One Zn lies 2.92 Å beyond the sheet's outer plane of atoms, in line with a site of Sn along the normal, with 3 S at 3.59 (×2) and 3.61 Å and 1 Sn at 4.36 Å. No covalent bond's length joins the Zn to the sheet."}], "run_times": ["r²SCAN+rVV10 single point in our DFT code (36 atoms): 12 s on 4 vCPUs (AMD EPYC).", "r²SCAN+rVV10 rough relaxations of the search, up to eight in turn, in our DFT code, 14 runs (37 atoms): 84 to 1,371 s each on 4 vCPUs (AMD EPYC 9755).", "relaxations with a learned potential, and not DFT (37 atoms): 9 s on one shared H100.", "r²SCAN+rVV10 single point in our DFT code, 5 runs (108 to 109 atoms): 27 to 152 s each on 16 vCPUs (AMD EPYC, AMD EPYC 9755).", "r²SCAN+rVV10 relaxation in our DFT code, 8 runs (109 atoms): 109 to 257 s each on 16 vCPUs (AMD EPYC 9755).", "HSE06 single point in our DFT code (108 atoms): 14 s on one H100.", "HSE06 relaxation in our DFT code, 9 runs (109 atoms): 12 to 27 s each on one H100.", "HSE06 search for a lower electronic state in our DFT code, 4 runs (109 atoms): 30 to 36 s each on one H100.", "r²SCAN+rVV10 search for a lower electronic state in our DFT code, 4 runs (109 atoms): 174 to 312 s each on 16 vCPUs (AMD EPYC 9755).", "screened hybrid single point in our DFT code (108 atoms): 26 s on one H200.", "screened hybrid single point with a search for a lower electronic state in our DFT code, 3 runs (109 atoms): 34 to 71 s each on one H100.", "rev-vdW-DF2 single point in our DFT code (108 atoms): 23 s on 16 vCPUs (AMD EPYC).", "rev-vdW-DF2 relaxation with a search for a lower electronic state in our DFT code, 3 runs (109 atoms): 125 to 295 s each on 16 vCPUs (AMD EPYC 9755).", "r²SCAN+rVV10 spin–orbit single point in our DFT code (108 atoms): 13 s on one H200.", "r²SCAN+rVV10 spin–orbit single point with a search for a lower electronic state in our DFT code, 3 runs (109 atoms): 11 to 31 s each on one H100."]}